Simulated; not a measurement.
{"formula": "Ca7IrN6", "space_group": "Ibam", "property": "band gap", "method": {"name": "HSE06, without phonons or spin–orbit coupling", "program": "dft", "known_error": "In our one test on a magnet of a 4d or 5d metal HSE06's gap was about 2 eV wider than the measured one, and in 44 magnetic insulators of 3d metals it missed by 0.7 eV on average."}, "notes": ["Whether the gap is direct is judged in the zone of the magnetic cell, which is twice as large as the crystal's primitive cell and folds its bands.", "Spin–orbit coupling, which is left out, may change this gap.", "An atomic sphere holds only a third to three quarters of a 4d or 5d ion's spin.", "The remaining notes are on the crystal's structure and ground state.", "The magnetic orders were compared without spin–orbit coupling, which is strong on Ir, and can change which is lowest.", "r²SCAN can choose the wrong magnetic order, or give one to a crystal that really has none."], "caution": "Some of these results are doubtful; see the notes after them.", "structure": {"cell": {"a": 6.366, "b": 11.666, "c": 12.074}, "sites": [["Ca", "4a", 0, 0, 0.25], ["Ca", "8j", 0.2238, 0.0461, 0], ["Ca", "16k", 0.127, 0.2799, 0.1307], ["Ir", "4b", 0.5, 0, 0.25], ["N", "8j", 0.1074, 0.8502, 0], ["N", "16k", 0.203, 0.3828, 0.3032]], "relaxed_in": "r²SCAN", "starting_structure": "a calculated one from the Materials Project"}, "values": {"band_gap_eV": 1.25, "gap_type": "indirect, but nearly direct", "least_direct_gap_eV": 1.27, "band_gap_with_spin_orbit_eV": null, "sizes_of_the_largest_moments_within_atomic_spheres_μB": {"Ir": 0.94, "N": 0.21}}, "ground_state": {"method": "r²SCAN", "program": "dft", "energy_above_hull_meV_per_atom": 86, "band_gap_eV": 0.49, "band_gap_with_spin_orbit_eV": 0.37, "magnetic_order": "antiferromagnetic"}, "notes_on_the_results": {"notes": ["HSE06 can hold up moments and open a false gap in a compound of a 4d or 5d metal that is really a metal, as many ruthenates and molybdates are.", "HSE06 with spin–orbit coupling isn't set up here for magnets. The change that the coupling makes in r²SCAN would leave a gap of 1.14 eV, but what it does to this partly filled shell there needn't hold in HSE06.", "The remaining notes are on the crystal's structure and ground state.", "In its magnetic order, a distortion shifts atoms by up to 0.01 Å, which is averaged out in the structure that is given.", "The ground state's band edges weren't searched for again with spin–orbit coupling, so its gap with that may be too wide."]}, "run_times": {"this_property": ["HSE06 single point with band energies (56 atoms, 9 k-points, bands at 8 k-points, spin-polarised): 93 s on 32 vCPUs (AMD EPYC)."]}}